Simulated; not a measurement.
{"formula": "Pt5TlSi", "space_group": "P4/mmm", "property": "shifts of the vibrations at Γ with pressure", "method": {"name": "harmonic modes at Γ, from force constants by perturbation theory in r²SCAN, in cells with 2% less and more volume, with the shape and atoms relaxed", "program": "The DFT code, with our own scripts for the modes and their slopes", "known_error": "In our only test on a metal, Sb, the slope was nearly twice the measured one, while in 14 insulators without moments, half of 62 measured slopes, all under 10 cm⁻¹ per GPa, were met within 0.4."}, "notes": ["A Grüneisen parameter is −d ln ν/d ln V, and a slope is that times the frequency over the bulk modulus, both at zero pressure and 0 K.", "Under 50 cm⁻¹ neither a Grüneisen parameter nor a slope counts as a value, since a small error in the forces can change them much.", "In our tests, two codes' Grüneisen parameters differed by up to 0.15 for lines above 170 cm⁻¹, and mostly by up to 0.4 for those from 90 to 150, and none under 90 was compared. For a line near 90 cm⁻¹ that pressure softens fast, they were −5.9 and −4.4.", "In our tests on 20 non-magnetic metals in r²SCAN, 1.5 times the k-points along each axis changed the highest line's Grüneisen parameter by 3% or less in 18, and by 10 and 14% in the other two.", "The k-points can move a metal's low modes far: in our tests a denser mesh raised one by half in one metal, and made a large imaginary one real in another.", "The vibrations are calculated without spin–orbit coupling, which can shift them with such heavy atoms."], "caution": "Some of these results are doubtful; see the notes after them.", "structure": {"cell": {"a": 3.969, "c": 7.221}, "sites": [["Pt", "1a", 0, 0, 0], ["Pt", "4i", 0, 0.5, 0.3019], ["Tl", "1c", 0.5, 0.5, 0], ["Si", "1b", 0, 0, 0.5]], "relaxed_in": "r²SCAN", "starting_structure": "a calculated one from the Materials Project"}, "values": {"highest_mode_slope_cm-1_per_GPa": 3.3, "highest_mode_gruneisen_parameter": 1.83, "least_gruneisen_parameter_of_modes_from_50_cm-1": 1.83, "modes": [{"frequency_cm-1": 47, "symmetry": "Eu", "allowed_in": "infrared", "gruneisen_parameter": null, "slope_cm-1_per_GPa": null, "kinetic_energy_and_motion": "Pt 72%, Tl 27%"}, {"frequency_cm-1": 54, "symmetry": "Eg", "allowed_in": "Raman", "gruneisen_parameter": 3.5, "slope_cm-1_per_GPa": 0.9, "kinetic_energy_and_motion": "Pt 100%"}, {"frequency_cm-1": 73, "symmetry": "A2u", "allowed_in": "infrared", "gruneisen_parameter": 5.3, "slope_cm-1_per_GPa": 1.9, "kinetic_energy_and_motion": "Pt 52%, Tl 48%"}, {"frequency_cm-1": 90, "symmetry": "B2u", "allowed_in": "neither Raman nor infrared", "gruneisen_parameter": 2.5, "slope_cm-1_per_GPa": 1.1, "kinetic_energy_and_motion": "Pt 100%"}, {"frequency_cm-1": 120, "symmetry": "Eu", "allowed_in": "infrared", "gruneisen_parameter": 2.2, "slope_cm-1_per_GPa": 1.3, "kinetic_energy_and_motion": "Pt 65%, Tl 31%"}, {"frequency_cm-1": 127, "symmetry": "B1g", "allowed_in": "Raman", "gruneisen_parameter": 2.2, "slope_cm-1_per_GPa": 1.4, "kinetic_energy_and_motion": "Pt 100%"}, {"frequency_cm-1": 132, "symmetry": "A2u", "allowed_in": "infrared", "gruneisen_parameter": 3.5, "slope_cm-1_per_GPa": 2.2, "kinetic_energy_and_motion": "Pt 65%, Tl 35%"}, {"frequency_cm-1": 136, "symmetry": "A1g", "allowed_in": "Raman", "gruneisen_parameter": 2.4, "slope_cm-1_per_GPa": 1.6, "kinetic_energy_and_motion": "Pt 100%"}, {"frequency_cm-1": 149, "symmetry": "Eu", "allowed_in": "infrared", "gruneisen_parameter": 2.6, "slope_cm-1_per_GPa": 1.9, "kinetic_energy_and_motion": "Pt 70%, Tl 26%"}, {"frequency_cm-1": 155, "symmetry": "Eg", "allowed_in": "Raman", "gruneisen_parameter": 2.4, "slope_cm-1_per_GPa": 1.8, "kinetic_energy_and_motion": "Pt 100%"}, {"frequency_cm-1": 329, "symmetry": "Eu", "allowed_in": "infrared", "gruneisen_parameter": 2.11, "slope_cm-1_per_GPa": 3.4, "kinetic_energy_and_motion": "Si 89%; stretches Pt–Si"}, {"frequency_cm-1": 371, "symmetry": "A2u", "allowed_in": "infrared", "gruneisen_parameter": 1.83, "slope_cm-1_per_GPa": 3.3, "kinetic_energy_and_motion": "Si 97%; stretches Pt–Si"}], "bulk_modulus_GPa": 206, "percent_change_of_axes_for_1_percent_of_volume": {"a": 0.29, "c": 0.42}}, "ground_state": {"method": "r²SCAN", "program": "dft", "energy_above_hull_meV_per_atom": 20, "magnetic_order": "none"}, "notes_on_the_results": {"notes": ["If it's really a metal, free electrons largely hide the infrared lines.", "A separate calculation of its harmonic spectrum, by frozen waves, found no imaginary mode at its own wavevectors."]}, "run_times": {"this_property": ["r²SCAN relaxation in a fixed cell, 5 runs (7 atoms, 810 k-points): from 8 s (2 steps) to 18 s (3 steps) on 16 vCPUs, summing to 66 s.", "r²SCAN DFPT Γ-point phonons with their ground state, 3 runs (7 atoms, 810 k-points): 8.0 to 11 min each on 16 vCPUs (Intel Xeon), summing to 28 min.", "Together these used 7.7 vCPU-hours."]}}